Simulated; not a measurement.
{"formula": "Sc3NbSn2C2", "space_group": "P3m1", "property": "relaxed structure and formation energy", "method": {"name": "r²SCAN", "program": "dft", "known_error": "On alloys and other crystals with few anions or none in our tests, it missed measured formation enthalpies by 0.05 eV per atom and volumes by 1.5% on average. Its competing phases and elements may have used any of our builds. Put on one zero, their energies agreed within 0.13 meV per atom in nine of ten, but about one magnetic run in fifty ended in another state."}, "notes": ["A learned potential took the relaxation's first steps, and DFT finished it. No distortion of lower symmetry was looked for, except any that an order of spins or orbitals brings, so the crystal may be unstable against one.", "The values with spin–orbit coupling rest on a further run, with no atom moved. All the others leave it out.", "The hull is built from a list of measured and predicted phases of these elements, in the same method. Most of those were relaxed by a learned potential and then loosely by DFT, which in a few left the potential's cell as it was.", "In our tests the cohesive energies of 22 transition metals missed by 0.4 eV per atom on average, and a compound carries its elements' errors in proportion.", "The states at the Fermi level are averaged over about 0.1 eV.", "A label such as Sc1 counts that element's sites, in the structure's order.", "Our list of phases has no other structure of this formula, so none was compared.", "r²SCAN puts grey tin, the reference for Sn, about 0.1 eV per atom too far below white tin, the metal (against the real difference in Mehl et al., arXiv:2010.07168). So a metal's formation energy can be about 0.1 eV too high for each Sn atom, as our fit to measured intermetallics also finds, with a wide scatter. That changes its energy above the hull only where elemental Sn is a competing phase."], "values": {"formation_energy_eV_per_atom": -0.723, "energy_above_hull_meV_per_atom": 37, "cohesive_energy_eV_per_atom": 5.76, "band_gap_eV": 0.0, "states_at_fermi_level_per_eV_per_atom": 0.59, "unenhanced_sommerfeld_coefficient_mJ_per_K2_per_mol_of_atoms": 1.38, "density_g_per_cm3": 5.83, "volume_Å3_per_atom": 17.41, "magnetic_order": "none", "formation_energy_with_spin_orbit_eV_per_atom": -0.723, "band_gap_with_spin_orbit_eV": 0.0, "states_at_fermi_level_with_spin_orbit_per_eV_per_atom": 0.58, "dimensions_of_bonding": 3, "is_polar": true, "nearest_neighbours_Å": {"Nb–C": 2.23, "Sc–C": 2.26, "Nb–Sn": 2.99, "Sc–Sn": 3.12}, "neighbours": {"Sc1": "3 C at 2.29 Å, 3 Nb at 3.07 Å, 3 Sn at 3.12 Å and 6 Sc at 3.32 Å", "Sc2 and Sc3": "3 C at 2.26 to 2.27 Å, 9 Sc at 3.09 to 3.32 Å and 3 Sn at 3.15 to 3.16 Å", "Nb": "3 C at 2.23 Å, 3 Sn at 2.99 Å, 3 Sc at 3.07 Å and 6 Nb at 3.32 Å", "Sn1": "3 Nb at 2.99 Å, 3 Sc at 3.16 Å and 6 Sn at 3.32 Å [anticuboctahedron]", "Sn2": "6 Sc (3 at 3.12 and 3 at 3.15 Å) and 6 Sn at 3.32 Å [anticuboctahedron]", "C1": "6 Sc (3 at 2.26 and 3 at 2.27 Å) [CSc₆ octahedron, angles 86 to 94°]", "C2": "3 Nb at 2.23 Å and 3 Sc at 2.29 Å [CNb₃Sc₃ octahedron, angles 85 to 96°]"}, "lowest_mixture_of_other_formulas": [{"formula": "Sc4Nb2Sn3C3", "space_group": "C2/c", "share_of_atoms": 0.75, "formation_energy_eV_per_atom": -0.752, "structure_is_from": "OQMD"}, {"formula": "Sc2SnC", "space_group": "P6_3/mmc", "share_of_atoms": 0.25, "formation_energy_eV_per_atom": -0.786, "structure_is_from": "OQMD"}], "energy_above_that_mixture_meV_per_atom": 37}, "structure": {"cell": {"a": 3.32, "c": 14.589}, "sites": [["Sc", "1a", 0, 0, 0], ["Sc", "1a", 0, 0, 0.34], ["Sc", "1b", "1/3", "2/3", 0.5062], ["Nb", "1b", "1/3", "2/3", 0.836], ["Sn", "1a", 0, 0, 0.6785], ["Sn", "1b", "1/3", "2/3", 0.1688], ["C", "1c", "2/3", "1/3", 0.4239], ["C", "1c", "2/3", "1/3", 0.9139]], "relaxed_in": "r²SCAN", "before_relaxation": {"source": "a calculated one from the Open Quantum Materials Database", "space_group": "P3m1", "cell": {"a": 3.324, "c": 14.712}, "sites": [["Sc", "1a", 0, 0, 0], ["Sc", "1a", 0, 0, 0.339], ["Sc", "1b", "1/3", "2/3", 0.5045], ["Nb", "1b", "1/3", "2/3", 0.8371], ["Sn", "1a", 0, 0, 0.6782], ["Sn", "1b", "1/3", "2/3", 0.1684], ["C", "1c", "2/3", "1/3", 0.4224], ["C", "1c", "2/3", "1/3", 0.9151]]}}, "notes_on_the_results": {"notes": ["Through its 3 C, Sc1 shares edges with 3 Nb, and corners with 6 Sc (Sc–C–Sc 93°) and 3 Nb. Through their 3 C, Sc2 and Sc3 each share edges with 3 Sc, and corners with 9 Sc (Sc–C–Sc 94 to 180°). Through its 3 C, Nb shares edges with 3 Sc, and corners with 3 Sc and 6 Nb (Nb–C–Nb 96°). That count leaves out Sn.", "The formation energy is relative to hcp Sc (ferromagnetic in r²SCAN, unlike the real metal; the moments lower that metal by about 40 meV per Sc atom), bcc Nb, grey Sn and graphite.", "No lower state came from starting with parallel spins."]}, "run_times": {"relaxation_and_ground_state": ["The learned potential PET-MAD, first guess at the structure, which DFT may not use (8 atoms): 12 s on 4 vCPUs (AMD EPYC).", "r²SCAN single point, 5 runs (8 atoms): from 9 s (324 k-points, light settings) to 23 s (900 k-points) on 4 vCPUs (AMD EPYC), summing to 81 s.", "r²SCAN relaxation (8 atoms, 288 k-points, 5 steps): 18 s on 4 vCPUs (AMD EPYC).", "r²SCAN single point with band energies (8 atoms, 432 k-points, bands at 182 k-points): 10 s on 16 vCPUs (AMD EPYC).", "r²SCAN single point with density of states (8 atoms, 162 k-points, 1,296-point k-mesh for the density of states): 16 s on 4 vCPUs (AMD EPYC).", "r²SCAN+SOC single point with density of states (8 atoms, 162 k-points, 1,296-point k-mesh for the density of states): 19 s on 16 vCPUs (AMD EPYC).", "Together these used 16 vCPU-minutes."]}}